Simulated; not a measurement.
{"formula": "KNaSi2O5", "space_group": "P2_1/c", "property": "phonon spectrum", "method": {"name": "harmonic phonons by finite displacements in r²SCAN", "program": "The DFT code for the forces and phonopy 4.13 for the interpolation, with our own scripts for the force constants and sums", "known_error": "In our tests of r²SCAN on insulators without moments, the highest optical frequency at Γ, without any longitudinal shift, was typically 1.3% from the measured one (91 crystals) and the entropy at 298 K 1.2% (62), with nine in ten within about 6 and 4%, but one soft polar mode was 30% too low."}, "notes": ["The force constants are from frozen waves at 8 distinct wavevectors, on a superlattice that is at least 9 Å across.", "The LO–TO splitting is from Born charges and ε∞ found by perturbation theory with r²SCAN.", "The optical frequencies at Γ are without the shift of the longitudinal modes.", "On a superlattice under 10 Å across the displacements may be off by 5% or more, since it has few of the long waves on which they rest.", "The sums over the modes are given whether or not the crystal survives to each temperature, and leave out anharmonicity and thermal expansion.", "An instability between the calculated wavevectors could be missed, as could a weak one to a uniform strain.", "The Debye temperature is that of a Debye spectrum with the same mean frequency, and can lie far from the usual one, which rests on the sound waves.", "The dispersion's lines are in the reciprocal axes of the conventional cell, and run from Γ up to the wave that doubles the primitive cell. A point with * is interpolated, which is least sure for the lowest branches, and can make a real mode imaginary. At ζ = 0 the longitudinal modes have their shift for that direction. On a superlattice under 10 Å across, a low mode with * can be off by half or more, as one was in our test of HfVGe. Only the lowest and the highest modes are listed, and … stands for the rest.", "Wavevectors q are in the reciprocal axes of the conventional cell.", "The remaining notes are on the crystal's structure and ground state.", "The gap in r²SCAN is typically 20 to 30% too narrow, by our tests."], "values": {"has_imaginary_modes": false, "highest_frequency_cm-1": 1163, "optical_frequencies_at_gamma_cm-1": [52, 67, 80, 86, 90, 90, 99, 101, 107, 108, 110, 113, 114, 127, 128, 133, 136, 140, 142, 147, 152, 156, 164, 164, 165, 177, 180, 185, 187, 192, 199, 207, 208, 214, 217, 217, 221, 221, 226, 236, 239, 264, 266, 267, 277, 284, 292, 294, 301, 311, 330, 334, 337, 341, 346, 372, 375, 396, 398, 414, 419, 435, 436, 444, 452, 483, 487, 491, 497, 518, 520, 528, 531, 543, 545, 591, 594, 683, 687, 745, 745, 756, 762, 763, 770, 933, 933, 960, 961, 962, 962, 988, 990, 991, 1015, 1039, 1044, 1061, 1061, 1092, 1098, 1103, 1120, 1127, 1154], "highest_longitudinal_frequency_at_gamma_cm-1": 1163, "frequencies_at_zone_boundary_cm-1": {"q = (0, 1/2, 0)": [33, 33, 40, 40, 70, 70, 89, 89, 96, 96, 100, 100, 106, 106, 116, 116, 124, 124, 137, 137, 142, 142, 154, 154, 157, 157, 165, 165, 179, 179, 187, 187, 196, 196, 210, 210, 213, 213, 221, 221, 223, 223, 246, 246, 266, 266, 271, 271, 288, 288, 300, 300, 319, 319, 337, 337, 344, 344, 374, 374, 396, 396, 416, 416, 435, 435, 452, 452, 489, 489, 497, 497, 519, 519, 530, 530, 544, 544, 596, 596, 687, 687, 745, 745, 762, 762, 766, 766, 933, 933, 961, 961, 962, 962, 989, 989, 1016, 1016, 1046, 1046, 1061, 1061, 1095, 1095, 1123, 1123, 1159, 1159], "q = (0, 0, 1/2)": [58, 58, 71, 71, 80, 80, 90, 90, 96, 96, 102, 102, 103, 103, 109, 109, 114, 114, 124, 124, 139, 139, 146, 146, 156, 156, 170, 170, 183, 183, 194, 194, 199, 199, 201, 201, 210, 210, 220, 220, 231, 231, 254, 254, 272, 272, 274, 274, 281, 281, 302, 302, 317, 317, 344, 344, 350, 350, 370, 370, 396, 396, 410, 410, 437, 437, 452, 452, 486, 486, 493, 493, 519, 519, 528, 528, 543, 543, 593, 593, 689, 689, 744, 744, 762, 762, 776, 776, 933, 933, 961, 961, 962, 962, 990, 990, 1013, 1013, 1031, 1031, 1077, 1077, 1110, 1110, 1120, 1120, 1142, 1142], "q = (0, 1/2, 1/2)": [58, 58, 76, 76, 77, 77, 88, 88, 97, 97, 100, 100, 106, 106, 108, 108, 120, 120, 124, 124, 136, 136, 138, 138, 157, 157, 170, 170, 187, 187, 194, 194, 198, 198, 203, 203, 207, 207, 215, 215, 242, 242, 245, 245, 271, 271, 276, 276, 280, 280, 300, 300, 323, 323, 344, 344, 349, 349, 371, 371, 395, 395, 410, 410, 436, 436, 452, 452, 485, 485, 493, 493, 519, 519, 528, 528, 544, 544, 592, 592, 689, 689, 744, 744, 766, 766, 772, 772, 933, 933, 961, 961, 962, 962, 991, 991, 1012, 1012, 1031, 1031, 1080, 1080, 1098, 1098, 1129, 1129, 1142, 1142], "q = (1/2, 1/2, 0)": [64, 64, 83, 83, 89, 89, 91, 91, 104, 104, 113, 113, 120, 120, 122, 122, 126, 126, 133, 133, 141, 141, 148, 148, 163, 163, 174, 174, 187, 187, 195, 195, 202, 202, 212, 212, 217, 217, 228, 228, 236, 236, 250, 250, 269, 269, 281, 281, 311, 311, 325, 325, 337, 337, 342, 342, 376, 376, 381, 381, 386, 386, 391, 391, 424, 424, 434, 434, 437, 437, 448, 448, 498, 498, 502, 502, 617, 617, 619, 619, 699, 699, 700, 700, 782, 782, 786, 786, 938, 938, 939, 939, 1023, 1023, 1030, 1030, 1045, 1045, 1053, 1053, 1064, 1064, 1068, 1068, 1102, 1102, 1105, 1105], "q = (1/2, 0, 1/2)": [74, 74, 84, 84, 89, 89, 92, 92, 99, 99, 106, 106, 118, 118, 121, 121, 124, 124, 134, 134, 139, 139, 151, 151, 166, 166, 172, 172, 189, 189, 197, 197, 202, 202, 209, 209, 214, 214, 236, 236, 244, 244, 247, 247, 267, 267, 280, 280, 306, 306, 314, 314, 339, 339, 343, 343, 377, 377, 379, 379, 391, 391, 410, 410, 425, 425, 432, 432, 434, 434, 443, 443, 498, 498, 501, 501, 612, 612, 615, 615, 698, 698, 700, 700, 786, 786, 787, 787, 938, 938, 939, 939, 1020, 1020, 1030, 1030, 1043, 1043, 1048, 1048, 1071, 1071, 1072, 1072, 1101, 1101, 1103, 1103], "q = (1/2, 1/2, 1/2)": [76, 76, 83, 83, 88, 88, 94, 94, 98, 98, 102, 102, 117, 117, 121, 121, 130, 130, 132, 132, 140, 140, 150, 150, 169, 169, 172, 172, 187, 187, 192, 192, 199, 199, 207, 207, 220, 220, 228, 228, 246, 246, 252, 252, 266, 266, 281, 281, 307, 307, 314, 314, 338, 338, 342, 342, 376, 376, 379, 379, 391, 391, 409, 409, 427, 427, 430, 430, 436, 436, 442, 442, 498, 498, 501, 501, 612, 612, 615, 615, 698, 698, 700, 700, 786, 786, 787, 787, 938, 938, 938, 938, 1020, 1020, 1030, 1030, 1043, 1043, 1048, 1048, 1070, 1070, 1072, 1072, 1100, 1100, 1104, 1104], "q = (1/2, 0, 0)": [76, 77, 79, 82, 83, 84, 90, 98, 99, 108, 110, 113, 114, 116, 117, 127, 128, 129, 130, 135, 139, 144, 146, 153, 154, 163, 165, 180, 185, 185, 195, 198, 202, 207, 209, 211, 221, 222, 225, 229, 243, 243, 245, 246, 267, 275, 276, 277, 308, 315, 325, 325, 336, 340, 341, 342, 376, 377, 378, 381, 385, 387, 389, 392, 426, 430, 430, 435, 435, 438, 446, 449, 498, 499, 502, 503, 616, 617, 619, 621, 695, 698, 702, 702, 781, 784, 784, 788, 938, 939, 939, 939, 1022, 1024, 1028, 1031, 1042, 1043, 1056, 1058, 1062, 1065, 1066, 1068, 1102, 1102, 1104, 1105]}, "dispersion_cm-1": {"(ζ, 0, 0)": {"ζ = 0": [0, 0, 0, 52, 67, 80, 86, 90, 90, 99, 101, 107, 108, 110, 114, 125, 127, "…", 1098, 1103, 1120, 1130, 1154], "ζ = 1/4*": [55, 58, 75, 76, 84, 85, 89, 91, 96, 97, 99, 106, 113, 116, 120, "…", 1087, 1098, 1110, 1117, 1133], "ζ = 1/2": [76, 77, 79, 82, 83, 84, 90, 98, 99, 108, 111, 113, 114, 116, 117, "…", 1068, 1102, 1102, 1104, 1105]}, "(0, ζ, 0)": {"ζ = 0": [0, 0, 0, 54, 67, 80, 86, 90, 90, 99, 102, 107, 108, 110, 113, 114, 127, "…", 1098, 1120, 1127, 1154, 1163], "ζ = 1/4*": [17, 21, 36, 48, 57, 85, 88, 90, 90, 98, 102, 103, 106, 110, 112, "…", 1098, 1121, 1126, 1156, 1162], "ζ = 1/2": [33, 33, 40, 40, 70, 70, 89, 89, 96, 96, 100, 100, 106, 106, 116, 116, 124, 124, 137, 137, 142, 142, 154, 154, 157, 157, 165, 165, 179, 179, "…", 1046, 1046, 1061, 1061, 1095, 1095, 1123, 1123, 1159, 1159]}, "(0, 0, ζ)": {"ζ = 0": [0, 0, 0, 52, 67, 80, 86, 90, 94, 99, 101, 107, 108, 110, 113, 123, 127, "…", 1103, 1120, 1120, 1143, 1154], "ζ = 1/4*": [32, 40, 49, 65, 75, 81, 86, 91, 93, 97, 99, 104, 104, 111, 111, 117, "…", 1108, 1117, 1122, 1141, 1150], "ζ = 1/2": [58, 58, 71, 71, 79, 79, 90, 90, 96, 96, 102, 102, 103, 103, 109, 109, 114, 114, 124, 124, 139, 139, 146, 146, 156, 156, 170, 170, 183, 183, "…", 1031, 1031, 1077, 1077, 1110, 1110, 1120, 1120, 1142, 1142]}}, "density_of_states": {"bin_width_cm-1": 100, "percent_of_modes": [9, 21, 15, 11, 11, 4, 4, 6, 0, 5, 9, 4]}, "mean_frequency_cm-1": 445, "mean_frequency_by_element_cm-1": {"K": 116, "Na": 203, "Si": 593, "O": 500}, "debye_temperature_of_the_mean_frequency_K": 853, "widest_gap_cm-1": 137, "branch_groups": [{"branches": 80, "range_cm-1": [0, 642], "kinetic_energy_percent": {"O": 54, "Si": 16, "K": 15, "Na": 15}}, {"branches": 4, "range_cm-1": [648, 746], "kinetic_energy_percent": {"Si": 60, "O": 40}}, {"branches": 4, "range_cm-1": [756, 796], "kinetic_energy_percent": {"Si": 71, "O": 29}}, {"branches": 20, "range_cm-1": [933, 1163], "kinetic_energy_percent": {"O": 71, "Si": 29}}], "zero_point_energy_meV_per_atom": 82.7, "vibrational_free_energy_meV_per_atom": {"50 K": 83, "100 K": 81, "200 K": 71, "298 K": 55, "600 K": -28, "1000 K": -190}, "vibrational_entropy_J_per_K_mol_atoms": {"50 K": 1.4, "100 K": 5.2, "200 K": 12.8, "298 K": 19.0, "600 K": 32.8, "1000 K": 44.5}, "isochoric_heat_capacity_J_per_K_mol_atoms": {"50 K": 3.3, "100 K": 8.0, "200 K": 13.8, "298 K": 17.2, "600 K": 21.9, "1000 K": 23.7}, "isochoric_specific_heat_at_298_K_J_per_g_K": 0.781, "mean_on_site_force_constant_N_per_m": {"K": 36, "Na": 61, "Si": 764, "O": 340}, "rms_displacement_along_one_axis_at_298_K_Å": {"K": 0.135, "Na": 0.112, "Si": 0.082, "O": 0.107}, "rms_displacement_along_one_axis_at_0_K_Å": {"K": 0.064, "Na": 0.064, "Si": 0.043, "O": 0.061}, "rms_displacement_by_axis_at_298_K_Å": {"K": {"a": 0.142, "b": 0.132, "c": 0.132}, "Na": {"a": 0.115, "b": 0.104, "c": 0.116}, "Si": {"a": 0.076, "b": 0.081, "c": 0.087}, "O": {"a": 0.107, "b": 0.106, "c": 0.11}}}, "structure": {"cell": {"a": 4.842, "b": 13.576, "c": 7.419, "beta": 91.31}, "sites": [["K", "4e", 0.2001, 0.2009, 0.2868], ["Na", "4e", 0.277, 0.5939, 0.9749], ["Si", "4e", 0.1951, 0.0488, 0.7824], ["Si", "4e", 0.2983, 0.6305, 0.5138], ["O", "4e", 0.1297, 0.5694, 0.6683], ["O", "4e", 0.2197, 0.7416, 0.4913], ["O", "4e", 0.2495, 0.0743, 0.5793], ["O", "4e", 0.2518, 0.5695, 0.3213], ["O", "4e", 0.3731, 0.1146, 0.9305]], "relaxed_in": "r²SCAN", "starting_structure": "a measured one from the Crystallography Open Database"}, "ground_state": {"method": "r²SCAN", "program": "dft", "energy_above_hull_meV_per_atom": 0, "magnetic_order": "none"}, "notes_on_the_results": {"notes": ["The zone's boundary is listed only where a wave doubles the cell. The softest mode there has 41% of its kinetic energy on O, 29% on Si, 19% on K and 11% on Na, and moves the atoms mostly along c."]}, "run_times": {"this_property": ["r²SCAN single point, 247 runs: from 11 s (36 atoms, 32 k-points) to 44 s (72 atoms, 16 k-points) on 16 vCPUs, summing to 87 min.", "r²SCAN DFPT permittivity and Born charges with their ground state (36 atoms, 20 k-points, further k-points of its own for the field's response): 26 s on 16 vCPUs (AMD EPYC).", "phonopy, phonon spectrum and thermal properties from given force constants (36 atoms): 14 s on 4 vCPUs (AMD EPYC).", "phonopy, phonon density of states from given force constants (36 atoms): 5 s on 4 vCPUs (AMD EPYC).", "phonopy, phonon dispersion from given force constants (36 atoms): 3 s on 4 vCPUs (AMD EPYC).", "Together these used 23 vCPU-hours."]}}